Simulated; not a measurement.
{"formula": "BaS2F10", "space_group": "C2/c", "property": "band gap under pressure", "method": {"name": "r²SCAN+rVV10, from cells of slightly less and more volume with the shape and atoms relaxed, at 0 K", "program": "dft", "known_error": "In our tests of r²SCAN on nine mostly stiff crystals without moments, the gap's dE/d ln V was on average 1.0 eV from the measured one and its dE/dP 7 meV per GPa, though a soft crystal's error per GPa can be many times that."}, "notes": ["Its molecules, chains or layers are only weakly bound to one another, so the modulus, and any slope per GPa, is rough.", "The remaining notes are on the crystal's structure and ground state.", "The gap of a halide in r²SCAN+rVV10 is typically 25 to 35% too narrow, by our tests."], "caution": "Some of these results are doubtful; see the notes after them.", "structure": {"cell": {"a": 16.582, "b": 4.503, "c": 10.429, "beta": 108.05}, "sites": [["Ba", "4e", 0, 0.0813, 0.25], ["S", "8f", 0.1506, 0.4371, 0.5455], ["F", "8f", 0.064, 0.2698, 0.5421], ["F", "8f", 0.0707, 0.4088, 0.8663], ["F", "8f", 0.1154, 0.2915, 0.137], ["F", "8f", 0.1665, 0.1372, 0.4548], ["F", "8f", 0.1998, 0.2743, 0.6832]], "relaxed_in": "r²SCAN+rVV10", "starting_structure": "a guess, made by putting other elements into another crystal's structure, and relaxing or resizing it with learned potentials"}, "values": {"gap_slope_with_pressure_meV_per_GPa": -46.6, "gap_slope_with_log_volume_eV": 0.77, "least_direct_gap_slope_with_log_volume_eV": 0.62, "hydrostatic_bulk_modulus_GPa": 16.5}, "ground_state": {"method": "r²SCAN+rVV10", "program": "dft", "energy_above_hull_meV_per_atom": 84, "band_gap_eV": 5.11, "magnetic_order": "none"}, "notes_on_the_results": {"notes": ["With 2% less and more volume (steps of 0.02 in ln V), and the shape and atoms relaxed, the pressure changes by +0.37 and −0.29 GPa, which is a bulk modulus of 16.5 GPa. Each 1% of volume changes a by 0.45%, b by −0.02% and c by 0.56%, and the angles too.", "The r²SCAN+rVV10 gap changes by −15 meV when squeezed and by +16 meV when stretched, so dE/d ln V is 0.77 eV and dE/dP is −46.6 meV per GPa.", "The least direct gap changes by −11 meV when squeezed and by +13 meV when stretched, so its dE/d ln V is 0.62 eV and its dE/dP is −37.7 meV per GPa.", "A slope of under 1 eV in the volume is within the method's error, so even its sign is unsure.", "The remaining notes are on the crystal's structure and ground state.", "The crystal's relaxation moved far from the starting structure."]}, "run_times": {"this_property": ["r²SCAN+rVV10 relaxation in a fixed cell, 9 runs (26 atoms, 120 k-points): from 20 s (1 step) to 63 s (9 steps) on 16 vCPUs, summing to 6.0 min.", "r²SCAN+rVV10 single point with band energies, 3 runs (26 atoms): from 7 s (30 k-points, bands at 37 k-points) to 16 s (25 k-points, bands at 37 k-points) on 16 vCPUs (Intel Xeon), summing to 35 s.", "Together these used 1.7 vCPU-hours."]}}